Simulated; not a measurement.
{"formula": "CsRbGa2Cl8", "space_group": "R-3", "property": "orbital make-up of the electronic states", "method": {"name": "r²SCAN+rVV10, with Löwdin's projections of the states", "program": "our DFT code", "known_error": "In our tests on 61 crystals, our DFT code and VASP agreed within 0.05 eV on a centre and 1 point on a share nine times in ten, but another choice of orbitals often changes a share by 10 to 60% of itself, and typically moves a centre by 0.1 eV, or by 0.3 for an early metal's d and 0.7 for a metal's p."}, "notes": ["Our DFT code projects the states on free atoms' orbitals, made orthogonal by Löwdin's method, and our own script averages over energy, so counts and shares are approximate.", "A shell's centre is the mean energy of the middle 80% of its filled states, over all its element's atoms, and its marks are the means around their 10% and 90% points. Its count includes its share of the bonds, so a formally empty shell has one too.", "Energies are from the valence-band top, and states are counted down to −17 eV. A shell may have gaps between its marks, so its centre is a mean and needn't be a level. Weight in a distant band can pull a mark far out, and the centre too.", "The shares of the highest filled and the lowest empty state are means over any states that are degenerate with them. Those within 0.3 eV can differ, since a flatter band nearby can outweigh that state.", "The empty d shell of Cs isn't projected on, so the other atoms' shares take in part of that weight.", "These states are calculated without spin–orbit coupling, which would split Cs 5p and Rb 4p.", "The remaining notes are on the crystal's structure and ground state.", "The gap of a halide in r²SCAN+rVV10 is typically 25 to 35% too narrow, by our tests."], "caution": "Some of these results are doubtful; see the notes after them.", "values": {"filled_shells": {"Cs 5p": {"electrons_per_atom": 6.0, "centre_eV": -5.4, "lower_mark_eV": -5.5, "upper_mark_eV": -5.1}, "Rb 4p": {"electrons_per_atom": 6.0, "centre_eV": -8.15, "lower_mark_eV": -8.2, "upper_mark_eV": -8.1}, "Ga 4s": {"electrons_per_atom": 0.8, "centre_eV": -7.25, "lower_mark_eV": -14.0, "upper_mark_eV": -4.6}, "Ga 4p": {"electrons_per_atom": 1.5, "centre_eV": null, "lower_mark_eV": null, "upper_mark_eV": -1.9}, "Cl 3p": {"electrons_per_atom": 5.5, "centre_eV": -0.98, "lower_mark_eV": -3.0, "upper_mark_eV": -0.1}}, "shares_within_0.3_eV_of_the_valence_band_top_percent": {"Cl 3p": 99, "the rest": 1}, "shares_within_0.3_eV_of_the_conduction_band_bottom_percent": {"Ga 4s": 34, "Cl 3p": 25, "the rest": 41}, "shares_of_the_highest_filled_state_percent": {"Cl 3p": 99, "the rest": 1}, "shares_of_the_lowest_empty_state_percent": {"Ga 4s": 30, "Cl 3p": 20, "the rest": 50}}, "structure": {"cell": {"a": 6.777, "c": 28.083}, "sites": [["Cs", "3a", 0, 0, 0], ["Rb", "3b", 0, 0, 0.5], ["Ga", "6c", 0, 0, 0.2577], ["Cl", "6c", 0, 0, 0.3354], ["Cl", "18f", 0.0002, 0.4085, 0.4356]], "relaxed_in": "r²SCAN+rVV10", "starting_structure": "a calculated one from the Alexandria database"}, "ground_state": {"method": "r²SCAN+rVV10", "program": "our DFT code", "energy_above_hull_meV_per_atom": 8, "magnetic_order": "none"}, "notes_on_the_results": {"notes": ["Part of Ga 4p lies far down, among the s bands, which pull its lower mark down to −14.1 eV, and can pull its centre too, which comes out at −6.35 eV, so neither is given as a value.", "The highest energy at which Cs 5p holds most of the states is −5.37 eV, and the next band begins 0.50 eV above that. The highest energy at which Rb 4p holds most of the states is −8.12 eV, and the next band begins 2.60 eV above that.", "The rest of the states lies in shells that aren't named, such as most elements' outer s, or in no orbital, as between the atoms. At the conduction-band bottom it is so large that the named shells are a poor description. Most metals' empty p shells aren't projected on, so their neighbours' counts and shares take in part of that weight."]}, "run_times": {"this_property": ["Our DFT code, r²SCAN+rVV10 single point with density of states (12 atoms, 5×5×5 k-mesh, 10×10×10 k-mesh for the density of states): 26 s on 16 vCPUs (Intel Xeon)."]}}